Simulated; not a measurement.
{"formula": "K2LaBiO4", "space_group": "P2/m", "property": "orbital make-up of the electronic states", "method": {"name": "r²SCAN, with Löwdin's projections of the states", "program": "our DFT code", "known_error": "In our tests on 61 crystals, our DFT code and VASP agreed within 0.05 eV on a centre and 1 point on a share nine times in ten, but another choice of orbitals often changes a share by 10 to 60% of itself, and typically moves a centre by 0.1 eV, or by 0.3 for an early metal's d and 0.7 for a metal's p."}, "notes": ["Our DFT code projects the states on free atoms' orbitals, made orthogonal by Löwdin's method, and our own script averages over energy, so counts and shares are approximate.", "A shell's centre is the mean energy of the middle 80% of its filled states, over all its element's atoms, and its marks are the means around their 10% and 90% points. Its count includes its share of the bonds, so a formally empty shell has one too.", "What a shell has below the lowest energy that is counted, as in the 2s bands of N, O and F, is left out, so its count can be short.", "Energies are from the valence-band top, and states are counted down to −12 eV, or −17 for K 3p and Bi 6s. A shell may have gaps between its marks, so its centre is a mean and needn't be a level. Weight in a distant band can pull a mark far out, and the centre too.", "The shares of the highest filled and the lowest empty state are means over any states that are degenerate with them. Those within 0.3 eV can differ, since a flatter band nearby can outweigh that state.", "The rest of the states lies in shells that aren't named, such as most elements' outer s, or in no orbital, as between the atoms. Most metals' empty p shells aren't projected on, so their neighbours' counts and shares take in part of that weight.", "The d shell of La is wide enough to take in part of the neighbours' states, so its weight in the filled states can be too high.", "The f shell of La is empty in the free atom, so its count is mixed in from other states, and its weight in the filled states depends much on the projection.", "These states are calculated without spin–orbit coupling, which would split Bi 6p.", "The remaining notes are on the crystal's structure and ground state.", "With spin–orbit coupling a gap in r²SCAN is usually too narrow, so it needn't be nearer the real one than the gap without."], "structure": {"cell": {"a": 6.297, "b": 3.659, "c": 6.573, "beta": 108.6}, "sites": [["K", "1a", 0, 0, 0], ["K", "1e", 0.5, 0.5, 0], ["La", "1f", 0, 0.5, 0.5], ["Bi", "1g", 0.5, 0, 0.5], ["O", "2m", 0.2335, 0, 0.6963], ["O", "2n", 0.2665, 0.5, 0.2989]], "relaxed_in": "r²SCAN", "starting_structure": "a calculated one from the Alexandria database"}, "values": {"filled_shells": {"K 3p": {"electrons_per_atom": 5.9, "centre_eV": -13.23, "lower_mark_eV": -13.5, "upper_mark_eV": -13.0}, "La 5d": {"electrons_per_atom": 1.2, "centre_eV": -2.63, "lower_mark_eV": -4.5, "upper_mark_eV": -1.1}, "La 4f": {"electrons_per_atom": 0.3, "centre_eV": -1.65, "lower_mark_eV": -3.1, "upper_mark_eV": -0.9}, "Bi 6s": {"electrons_per_atom": 1.8, "centre_eV": -8.7, "lower_mark_eV": -9.9, "upper_mark_eV": -0.5}, "Bi 6p": {"electrons_per_atom": 1.4, "centre_eV": -3.57, "lower_mark_eV": -4.1, "upper_mark_eV": -2.8}, "O 2p": {"electrons_per_atom": 5.0, "centre_eV": -2.08, "lower_mark_eV": -3.6, "upper_mark_eV": -1.1}}, "shares_within_0.3_eV_of_the_valence_band_top_percent": {"O 2p": 75, "Bi 6s": 17, "La 5d": 3, "La 4f": 2, "the rest": 3}, "shares_within_0.3_eV_of_the_conduction_band_bottom_percent": {"Bi 6p": 61, "O 2p": 13, "La 5d": 2, "La 4f": 2, "the rest": 22}, "shares_of_the_highest_filled_state_percent": {"O 2p": 78, "Bi 6s": 17, "La 4f": 2, "the rest": 2}, "shares_of_the_lowest_empty_state_percent": {"Bi 6p": 61, "O 2p": 6, "La 5d": 4, "the rest": 29}}, "ground_state": {"method": "r²SCAN", "program": "our DFT code", "energy_above_hull_meV_per_atom": 57, "magnetic_order": "none"}, "notes_on_the_results": {"notes": ["The highest energy at which K 3p holds most of the states is −12.97 eV, and the next band begins 3.00 eV above that.", "The remaining notes are on the crystal's structure and ground state.", "Without spin–orbit coupling, a wide gap in r²SCAN of an oxide of Bi is typically within about 10% of the measured edge of absorption."]}, "run_times": {"this_property": ["Our DFT code, r²SCAN single point with density of states (8 atoms, 140 k-points, 1,350-point k-mesh for the density of states): 25 s on 16 vCPUs (Intel Xeon)."]}}